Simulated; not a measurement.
{"material": "amorphous Si₂₁Sb₁₃Te₆₆", "nominal_atomic_percent": {"Sb": 13.0, "Si": 21.0, "Te": 66.0}, "how_its_cells_were_made": "A learned potential (a NEP) cooled 6 melts of about 100 atoms (starting temperature 1200 K) at 0.7 K/ps, under 0.3 GPa, and another, PET-MAD, annealed them. VASP, in r²SCAN+rVV10 without spin, then relaxed each glass's atoms and volume at 0 K. The melts were cooled under a load, which was chosen to bring six trial glasses near their measured densities. So fast a quench leaves more disorder than a real glass has, and the composition may really crystallise or unmix.", "cell": "Number 5 of 6. One cell's values scatter about the glass's.", "atoms_in_the_cell": {"Sb": 12, "Si": 21, "Te": 65}, "structure": {"method": "A learned potential's quench, last relaxed in r²SCAN+rVV10 by our DFT code.", "cubic_cell_side_angstrom": 15.128, "positions_angstrom": {"Sb": [[7.09, 15.11, 2.8], [13.82, 1.79, 5.32], [7.76, 10.14, 14.42], [6.75, 2.4, 1.14], [11.18, 7.33, 12.33], [10.45, 3.87, 6.97], [5.12, 4.02, 4.63], [7.6, 6.48, 14.04], [3.04, 8.38, 6.32], [8.33, 12.69, 8.48], [10.5, 6.64, 7.96], [7.47, 3.78, 10.58]], "Si": [[10.84, 1.12, 3.09], [5.22, 14.34, 8.95], [6.35, 6.4, 7.89], [4.92, 13.34, 14.45], [14.13, 13.58, 7.4], [10.07, 10.69, 3.19], [3.42, 9.79, 13.94], [2.17, 0.97, 10.52], [13.83, 1.76, 13.85], [1.18, 8.99, 14.11], [4.23, 11.33, 2.55], [14.97, 7.61, 7.94], [11.87, 13.04, 5.22], [2.2, 0.65, 12.9], [13.91, 14.69, 14.7], [11.11, 8.06, 0.73], [13.1, 8.76, 11.19], [1.53, 14.23, 9.27], [3.85, 6.18, 13.35], [11.92, 14.15, 3.11], [6.82, 7.76, 6.05]], "Te": [[7.43, 12.99, 14.63], [10.29, 11.68, 10.95], [8.75, 4.1, 13.1], [12.06, 3.24, 14.97], [4.24, 7.44, 8.79], [6.6, 11.86, 3.29], [7.88, 9.53, 2.56], [14.74, 10.26, 12.48], [3.55, 13.46, 1.42], [4.75, 0.53, 13.42], [7.15, 14.12, 10.59], [0.03, 9.94, 1.02], [6.76, 10.29, 8.9], [2.62, 11.14, 4.37], [10.63, 9.98, 14.3], [11.92, 8.98, 2.94], [4.51, 9.31, 1.03], [5.26, 5.57, 0.27], [12.79, 8.02, 6.78], [4.22, 1.52, 9.13], [0.66, 2.85, 9.93], [14.66, 6.87, 10.41], [10.18, 1.32, 0.63], [14.53, 13.0, 9.8], [7.8, 6.53, 9.98], [12.88, 6.79, 14.56], [3.42, 12.56, 9.09], [7.54, 4.11, 3.23], [0.88, 13.72, 13.56], [6.32, 13.96, 6.73], [4.85, 0.86, 4.34], [12.12, 13.29, 13.57], [13.22, 3.53, 7.49], [5.73, 10.07, 6.28], [1.4, 6.47, 14.02], [12.07, 3.23, 3.64], [3.92, 11.89, 12.65], [9.18, 6.51, 1.31], [0.66, 4.32, 2.21], [1.17, 5.88, 6.71], [1.23, 2.85, 4.45], [14.03, 11.82, 5.6], [10.97, 0.16, 12.05], [10.01, 11.34, 5.62], [0.84, 8.6, 3.3], [1.1, 2.58, 14.15], [10.11, 3.0, 9.69], [2.61, 5.01, 9.35], [14.2, 6.34, 3.12], [4.03, 2.31, 2.06], [11.79, 14.6, 7.21], [8.97, 0.75, 4.76], [4.68, 8.32, 12.32], [5.12, 6.99, 4.34], [14.25, 14.22, 2.06], [11.92, 9.97, 9.24], [6.58, 4.01, 7.19], [10.24, 12.79, 1.78], [12.22, 5.21, 10.49], [9.22, 7.48, 5.42], [8.25, 9.92, 11.54], [4.19, 4.29, 11.74], [1.01, 15.05, 6.91], [13.36, 1.48, 11.37], [1.07, 9.75, 8.11]]}}, "density": {"method": "The volume that VASP's r²SCAN+rVV10 gave after the learned potential's quench.", "known_error": "It was about 4% under the measured density in 32 chalcogenide glasses and films.", "g_per_cm3": 4.96}, "thermal_conductivity": {"method": "Calculated by the harmonic theory of Allen and Feldman, in r²SCAN+rVV10 without spin, by our plane-wave PAW DFT code. That relaxed the cell's atoms again at its volume, to 0.003 eV/Å, and found its force constants by perturbation theory, at 300 eV and Γ. They were interpolated to 4×4×4 wavevectors, with the long-ranged forces of the Born charges. A mode's diffusivity sums its couplings to the others by the heat flux, and we gave that sum's delta function a Gaussian's standard deviation of 0.31 meV, which is four spacings of the lower half of the modes. The modes have Bose–Einstein statistics, and the structure is frozen at every temperature. Anharmonicity, the long free paths of sound waves, any electrons' heat and a film's interfaces are left out.", "known_error": "It usually reads low, and it failed its check on changes. For about 35 chalcogenide glasses and films at room temperature, it gave a median of about 0.75 of the measured value, and 0.6 to 1.15 for eight in ten. Most bulk selenides read about 0.7, as did Ge₂Sb₂Te₅, the best-measured film, while one laboratory's films and two Te-rich glasses mostly read high. It followed the changes among bulk Ge–Ga–Se glasses, but among like tellurides it did worse than assuming none. Other temperatures are unchecked, and many such glasses soften or crystallise below 600 K.", "at_300_k_w_per_m_k": 0.13, "along_x_y_and_z_at_300_k_w_per_m_k": [0.141, 0.118, 0.131], "by_temperature_w_per_m_k": {"100 K": 0.121, "150 K": 0.126, "200 K": 0.128, "250 K": 0.129, "300 K": 0.13, "400 K": 0.131, "500 K": 0.131, "600 K": 0.131}}, "dielectric_response": {"method": "Perturbation theory in r²SCAN+rVV10 by our DFT code, on one shifted k-point, with the ions' part from the harmonic modes at Γ. One soft mode can dominate that part in a cell.", "known_error": "These weren't checked against measurements, and defect levels in a quenched cell's gap can inflate them. In 99 chalcogenide cells the electronic constant was a median 6% above that of a method in VASP, and the static one 9%. In this cell, the program warned that the k-points may be too few for this response.", "electronic_dielectric_constant": 12.1, "static_dielectric_constant": 20.1, "mean_born_charges_e": {"Sb": 2.68, "Si": 1.77, "Te": -1.07}}, "run_times": ["r²SCAN+rVV10 relaxation, perturbation theory with a field and Allen–Feldman sums in our DFT code (98 atoms): 1,118 s on 16 vCPUs (AMD EPYC)."]}